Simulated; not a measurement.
{"formula": "PrCuO2", "space_group": "R-3m", "property": "lattice thermal conductivity", "of": {"temperature_K": 300}, "method": {"name": "harmonic phonons by finite displacements in r²SCAN", "program": "Our DFT code for the forces and phonopy 4.13 for the interpolation, with our own scripts for the force constants and sums", "known_error": "In our tests of r²SCAN, 11 of 136 crystals with a measured structure had an imaginary mode, and in 7 crystals whose lowest mode was at 20i to 73i cm⁻¹, VASP's lay within 9 cm⁻¹ of it."}, "notes": ["Wavevectors q are in the reciprocal axes of the conventional cell.", "Our tests of these vibrations against measurement had no crystal with a partly filled 4f shell in the core.", "The remaining notes are on the crystal's structure and ground state.", "Pr is calculated as trivalent, with its 4f electrons held in the core, so their moment and levels are left out. Its PAW file is pslibrary's, regenerated with an added f projector that was set by agreement with VASP.", "r²SCAN binds monovalent Cu in oxides too weakly against divalent Cu and the metal, by about 0.1 eV for each Cu atom in our test against measurement. So it makes Cu₂O unstable against CuO and Cu, though the real one is stable. Pr's filled 4f level can really lie above the anions' bands, and narrow the gap greatly.", "r²SCAN puts Cu's and Ag's filled d levels too high, so such a compound's gap is typically 0.8 to 1.5 eV too narrow, and can close."], "caution": "Some of these results are doubtful; see the notes after them.", "structure": {"cell": {"a": 3.796, "c": 17.014}, "sites": [["Pr", "3a", 0, 0, 0], ["Cu", "3b", 0, 0, 0.5], ["O", "6c", 0, 0, 0.3944]], "relaxed_in": "r²SCAN", "starting_structure": "a measured one from the Crystallography Open Database"}, "values": {"conductivity_W_per_m_K": null}, "ground_state": {"method": "r²SCAN", "program": "our DFT code", "energy_above_hull_meV_per_atom": 35, "magnetic_order_without_4f_moments": "none"}, "notes_on_the_results": {"notes": ["No conductivity was calculated, since the Boltzmann equation needs every phonon to be real.", "There are imaginary modes at 1 of the 8 wavevectors that were calculated. The lowest calculated mode is 11i cm⁻¹ at q = (0, 1/2, 1). It has 70% of its kinetic energy on Pr and 22% on Cu. Pr moves furthest. So the crystal would probably distort at 0 K, unless zero-point motion prevents it. Heat can make such a structure stable, which harmonic phonons can't show."]}, "run_times": {"this_property": ["Our DFT code, r²SCAN single point, 34 runs: from 8 s (4 atoms, 256 k-points) to 42 s (16 atoms, 64 k-points) on 4 vCPUs (AMD EPYC), summing to 15 min.", "Our DFT code, r²SCAN DFPT permittivity and Born charges with their ground state (4 atoms, 196 k-points, 256-point k-mesh for the field's response in a reduced basis, 1,944-point k-mesh for the sum of the electric susceptibility): 2.3 min on 4 vCPUs (AMD EPYC).", "phonopy, phonon spectrum and thermal properties from given force constants (4 atoms): 1 s on 4 vCPUs (AMD EPYC).", "phonopy, phonon density of states from given force constants (4 atoms): 1 s on 4 vCPUs (AMD EPYC).", "Together these used 71 vCPU-minutes."]}}